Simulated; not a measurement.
{"formula": "Rb2CuAlP2", "space_group": "Ibam", "property": "relaxed structure and formation energy", "method": {"name": "r²SCAN+rVV10", "program": "dft", "known_error": "On layered crystals in our tests, it missed measured formation enthalpies by 0.08 eV per atom and volumes by 1.9% on average. Its competing phases and elements may have used any of our builds. Put on one zero, their energies agreed within 0.13 meV per atom in nine of ten, but about one magnetic run in fifty ended in another state."}, "notes": ["A learned potential took the relaxation's first steps, and DFT finished it. No distortion of lower symmetry was looked for, except any that an order of spins or orbitals brings, so the crystal may be unstable against one.", "The hull is built from a list of measured and predicted phases of these elements, in the same method. Most of those were relaxed by a learned potential and then loosely by DFT, which in a few left the potential's cell as it was.", "In our tests the cohesive energies of 22 transition metals missed by 0.4 eV per atom on average, and a compound carries its elements' errors in proportion.", "The formation energy is relative to bcc Rb, fcc Cu, fcc Al and black P (measured enthalpies usually start from red P or else from white P, which lies higher).", "Our list of phases has no other structure of this formula, so none was compared."], "caution": "Some of these results are doubtful; see the notes after them.", "structure": {"cell": {"a": 5.798, "b": 16.17, "c": 5.895}, "sites": [["Rb", "8j", 0.2311, 0.1757, 0], ["Cu", "4a", 0, 0, 0.25], ["Al", "4b", 0.5, 0, 0.25], ["P", "8j", 0.2379, 0.4178, 0]], "relaxed_in": "r²SCAN+rVV10", "before_relaxation": {"source": "a calculated one from the Alexandria database", "space_group": "Ibam", "cell": {"a": 5.718, "b": 21.645, "c": 5.877}, "sites": [["Rb", "8j", 0.2395, 0.1394, 0], ["Cu", "4a", 0, 0, 0.25], ["Al", "4b", 0.5, 0, 0.25], ["P", "8j", 0.2424, 0.4378, 0]]}}, "values": {"formation_energy_eV_per_atom": -0.525, "energy_above_hull_meV_per_atom": 58, "cohesive_energy_eV_per_atom": 3.3, "band_gap_eV": 0.98, "gap_is_direct": false, "least_direct_gap_eV": 1.01, "density_g_per_cm3": 3.89, "volume_Å3_per_atom": 23.03, "magnetic_order": "none", "dimensions_of_bonding": 2, "is_polar": false, "nearest_neighbours_Å": {"Al–P": 2.42, "Cu–P": 2.5, "Rb–P": 3.23}, "neighbours": {"Rb": "5 P (4 at 3.23 to 3.32 and 1 at 3.92 Å), 2 Cu at 3.47 Å, 2 Al at 3.56 Å and 4 Rb (2 at 3.77 and 2 at 3.81 Å) [1 more P at 4.17 Å]", "Cu": "4 P at 2.50 Å, 2 Al at 2.90 Å and 2 Cu at 2.95 Å [CuP₄ tetrahedron, angles 105 to 116°]", "Al": "4 P at 2.42 Å, 2 Cu at 2.90 Å and 2 Al at 2.95 Å [AlP₄ tetrahedron, angles 105 to 113°]", "P": "2 Al at 2.42 Å, 2 Cu at 2.50 Å and 5 Rb (4 at 3.23 to 3.32 and 1 at 3.92 Å)"}, "lowest_mixture_of_other_formulas": [{"formula": "Rb3Al2P3", "space_group": "P2_1/m", "share_of_atoms": 0.667, "formation_energy_eV_per_atom": -0.727, "structure_is_by_analogy": true}, {"formula": "RbCu2P", "space_group": "Pmma", "share_of_atoms": 0.333, "formation_energy_eV_per_atom": -0.297, "structure_is_from": "our own calculations"}], "energy_above_that_mixture_meV_per_atom": 58}, "notes_on_the_results": {"notes": ["The crystal's relaxation moved far from the starting structure.", "Through its 4 P, Cu shares edges with 2 Cu and 2 Al, and corners with 4 Al. Through its 4 P, Al shares edges with 2 Cu and 2 Al, and corners with 4 Cu. That count leaves out Rb.", "The strongest bonds, judged by their lengths, form layers, and the shortest contact between those is Rb–Rb at 3.77 Å.", "No moments survive from a start with parallel spins.", "The band gap is indirect, from the zone-boundary point k = (0, 1, 0) to Γ. The least direct gap lies at Γ. Here k is in the reciprocal axes of the conventional cell.", "At its size, the gap in r²SCAN+rVV10 is typically 20 to 40% too narrow, by our tests, and can be under half the real one."]}, "run_times": {"relaxation_and_ground_state": ["The learned potential PET-MAD, first guess at the structure, which DFT may not use (12 atoms): 13 s on 4 vCPUs (AMD EPYC).", "r²SCAN+rVV10 single point, 3 runs (12 atoms): from 15 s (32 k-points, spin-polarised) to 25 s (192 k-points) on 4 vCPUs, summing to 58 s.", "r²SCAN+rVV10 relaxation, 2 runs (12 atoms): 7 s (64 k-points, 2 steps) and 28 s (147 k-points, 14 steps) on 16 vCPUs.", "r²SCAN+rVV10 single point with band energies (12 atoms, 120 k-points, bands at 92 k-points): 11 s on 16 vCPUs (Intel Xeon).", "r²SCAN+rVV10 single point with band energies (12 atoms, 120 k-points, bands at 8 k-points): 10 s on 4 vCPUs (AMD EPYC).", "Together these used 18 vCPU-minutes."]}}